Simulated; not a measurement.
{"formula": "TiBi4", "space_group": "P4/mcc", "property": "optical response and colour of a metal", "method": {"name": "r²SCAN+rVV10", "program": "dft", "known_error": "In our tests on 21 metals, its reflectance near 633 nm missed the measured one by 4 percentage points in the median, but by 19 to 28 in copper, TiN and AuAl₂, and in an earlier test by 38 in VN."}, "notes": ["The spectrum is that of independent particles, without local fields or spin–orbit coupling. The free electrons' damping isn't calculated, but taken as 0.1 eV. The transitions between bands are smeared by 0.1 eV, and their lifetimes, which would smooth peaks and dips, are left out.", "A reflectance is a flat surface's at normal incidence, and the colour is that of its mirror reflection in daylight. They and ε are means over polarisations. The film is free-standing and has that mean ε, and the sunlight is AM1.5G. The sphere is far smaller than the wavelength, and a value for a range is a mean over photon energy. The dip is the lowest clear local minimum from 390 to 750 nm, and its place is only rough.", "The lowest plasmon is taken as the first energy at which ε₁ rises through zero with an ε₂ under 2, or under 5 if that zero is sharp. The strongest peak of energy loss can lie far higher. Over 8 eV ε₁ often grazes zero, so the plasmon can be many eV wide, and another zero could have counted. Its energy hasn't been tested against measurement."], "values": {"unscreened_plasma_energy_of_free_electrons_eV": 3.85, "least_unscreened_plasma_energy_over_polarisations_eV": 3.14, "polarisation_of_plasmon_and_onset": "along c", "lowest_plasmon_eV": 15.55, "interband_onset_eV": null, "reflectance_percent": {"450 nm": 58, "550 nm": 57, "633 nm": 60, "650 nm": 59}, "permittivity_at_633_nm": {"ε1": -0.48, "ε2": 30}, "dip_in_reflectance": {"wavelength_nm": 740, "reflectance_percent": 56}, "interband_ε2": {"0.5 eV": 85, "0.75 eV": 46, "1 eV": 35, "1.25 eV": 26, "1.5 eV": 26, "2 eV": 29, "3 eV": 19, "5 eV": 6.8}, "plasmonic_quality_−ε1/ε2_at_633_nm": 0.02, "colour_CIELAB": {"L*": 81, "a*": 1, "b*": 0, "C*": 1}, "sunlight_absorbed_by_an_opaque_piece_percent": 39, "daylight_through_a_10_nm_film_percent": 18, "width_of_hyperbolic_range_eV": 0.0, "absorption_of_a_small_sphere_in_water_um2_per_um3": {"400 to 700 nm": 11, "700 to 1350 nm": 4.6}, "mean_interband_ε2_from_800_to_2500_nm": 40}, "structure": {"cell": {"a": 7.169, "c": 5.682}, "sites": [["Ti", "2a", 0, 0, 0.25], ["Bi", "8m", 0.1533, 0.3296, 0]], "relaxed_in": "r²SCAN+rVV10", "starting_structure": "a calculated one, made by putting other elements into a structure from the Materials Project or the Crystallography Open Database and relaxing it with the learned potential PET-OMat"}, "ground_state": {"method": "r²SCAN+rVV10", "program": "dft", "energy_above_hull_meV_per_atom": 70, "magnetic_order": "none"}, "notes_on_the_results": {"notes": ["The free electrons' plasma energy is 3.85 eV (3.1 across c and 5.0 along c). The plasmon is given for light polarised along c, where the crystal conducts best. That polarisation's ε₁ first rises through zero at 1.75 eV, but with an ε₂ of 30 that is too damped to count as a plasmon. The lowest zero that is sharp, or has little loss, is the plasmon at 15.55 eV.", "For light polarised along c, the ε₂ of the transitions between bands is already over 1 at 0.3 eV, the lowest energy that is looked at, so no onset is given. A clear window, in which it stays under 1 just above the plasmon, is looked for only where the plasmon lies under 5 eV.", "At 633 nm, by axis, ε is 3.4 + 26i across c and −8.2 + 38i along c. Depending on the polarisation, it reflects 56% across c and 67% along c, a contrast of 11 points.", "The absorption of a small sphere of it in water has no strong, clear peak between 0.5 and 5 eV, but rises to 56 μm² per μm³ by 5 eV. The sphere's plasmon needs ε₁ near −3.5 and a small ε₂.", "From 1.85 eV to 2.67 eV, ε₁ is negative for one polarisation and positive for another, and that is the widest of several such stretches. But to count as hyperbolic it has to be larger in size than ε₂ in both, and no such range is 0.05 eV wide. Within that stretch it comes nearest at 2.28 eV, where ε is 4.1 + 22i across c and −12 + 25i along c."]}, "run_times": {"this_property": ["r²SCAN+rVV10 single point with independent-particle optics (10 atoms, 200 k-points, 100-point k-mesh for the optics, 164 bands, k·p interpolation between the k-points): 98 s on 4 vCPUs (AMD EPYC)."]}}